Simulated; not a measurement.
{"fragment": "I", "formula": "I", "covered_by": "Co*, 24 in the cell, or 20.5 a nm²", "face": "CoSi(100)", "about": "Part of a network of reactions for the thermal atomic layer deposition of CoSi on itself. The slab was cut from the crystal at rev-vdW-DF2's lattice (a = 4.419 Å), and is 7.5 Å thick, with its lowest 50% of atoms held and Co and Si outermost. In rev-vdW-DF2 it had the lowest surface energy, by only 1 to 3%, of 29 endings of 6 low-index faces that aren't polar, each in its smallest cell, at chemical potentials midway between those of the film's equilibria with its two neighbouring solids. In rev-vdW-DF2's tests of this slab with Cl, CO and an adatom, a finer k-mesh than the energies' moved an energy of adsorption by up to 0.008 eV (0.5%), a wider cell (where the site was the same) by 0.005 eV (0.3%), and more held layers by 0.01 eV (0.7%), where the percentages are of those energies' mean size. The clean slab has no moment in rev-vdW-DF2, but r²SCAN+rVV10 has a magnetic state that is 20 meV an atom lower, which isn't used.", "method": "Plane-wave PAW DFT in our DFT code. rev-vdW-DF2 made the structures and vibrations, from starts that learned potentials proposed, and r²SCAN+rVV10, optB88-vdW and RPBE are single points on those structures. optB88-vdW is close kin to rev-vdW-DF2, so their agreement shows little. RPBE has no dispersion, so it binds large fragments too weakly, to the slab and to each other. A star marks what is adsorbed. Energies are electronic, with no zero-point energy unless they say so. PET-MAD ran with D3 dispersion. The slab is Co48Si48, with its lowest 48 atoms held, in a cell of 1.17 nm² by 25 Å, with a dipole correction. Its k-mesh is 2×2 shifted for structures and 3×3 for energies, which are extrapolated from a Gaussian smearing of 0.2 eV. Each energy had a search for lower electronic states. rev-vdW-DF2's also tested for a magnet, and the other methods have spin only where it found one. In a bond or a structure the slab's atoms are marked (s) and the layer's (l), and z is from the slab's highest atom under the layer alone. Atoms count as bonded within 1.22 times the sum of their covalent radii plus 0.1 Å, and hollows of different stacking aren't told apart. Wavenumbers are with the slab held still, so by the reduced mass the stretch of a bond to one of its atoms is too low, by up to about half where that atom is much the lighter. The layer is held still too, so the stretch of a heavy atom's bond to one of its light atoms can be several times too low. The layer serves as the surface. Its atoms stay near their places in the lowest arrangement found in which all touch the slab, and none of the slab's moves by over about 1.8 Å. Each energy is taken against that layer alone. Whatever the equation names is added to the whole layer. Whether such a layer would form, or last at a process's temperature, isn't tested here.", "the_layer_alone_in_rev-vdW-DF2": {"copies_by_their_bonds": {"Co to 1 Co and 1 Si": 12, "Co to 2 Co and 3 Si": 6, "Co to 3 Co and 2 Si": 6}, "contacts_of_bonding_length_between_copies": {"Co–Co": 72}}, "known_errors": ["Against 9 binding energies of H, O and small molecules on Ru, Rh and Ir, derived from measurements, the mean absolute error was 0.33 eV (29% of the mean size) in rev-vdW-DF2, 0.49 (43%) in r²SCAN+rVV10, 0.33 (29%) in optB88-vdW and 0.29 (25%) in RPBE. In rev-vdW-DF2, all of them were too strong. RPBE's error is mostly that of NH₃ and two alkanes, which it binds too weakly or not at all. In rev-vdW-DF2, 7 differences between them of over 0.2 eV (0.61 on average) were 25% off, and 100% had the right sign. So rev-vdW-DF2 missed our pass mark (0.2 eV and 25%, with differences under 50% off and 85% right in sign). Trends between faces are barely tested. No measured case had a halogen, a precursor or a large ligand, or was on Mo or a compound.", "That check is of clean faces. Among spectators only two values were checked, water's binding among O on Ru and CO's barrier to burning among O on Rh (with 0.44 of a layer, against the measured 0.5), and the mean absolute error was 0.18 eV (20% of the mean size) in rev-vdW-DF2, 0.33 (37%) in r²SCAN+rVV10, 0.18 (21%) in optB88-vdW and 0.27 (30%) in RPBE. These are too few for a pass.", "A lower arrangement may exist. A fragment that is no step's reactant has seldom had such a start.", "Of 161 random states and tops on covered faces, a search twice as long from another seed found one lower by over 0.1 eV for 29 (18%), by 1.12 eV at most, and only a higher one for 25. It found one for 1 of the 2 that had none.", "In 14 random cases with no spin in the narrower cells, VASP's r²SCAN+rVV10 gave the saddles' heights over their two ends within 0.008 eV of this program's on average (1.0% of their mean size), and 0.04 eV at worst."], "search": "The learned potential PET-MAD relaxed 32 starts. Another learned potential relaxed the lowest again, with more starts. DFT relaxed 5 of the proposed structures.", "reaction": "I(g) → I*", "its_energy_eV": {"covered": {"rev-vdW-DF2": -3.32, "r²SCAN+rVV10": -3.59, "optB88-vdW": -3.24, "RPBE": -2.57, "range": "1.02 eV, 32% of their mean size (0.35 eV without RPBE)", "signs": "agree"}, "clean": {"rev-vdW-DF2": -2.7, "r²SCAN+rVV10": -2.79, "optB88-vdW": -2.69, "RPBE": -2.19}}, "rise_from_the_clean_face_eV": {"rev-vdW-DF2": -0.61, "optB88-vdW": -0.56, "RPBE": -0.38, "range": "0.23 eV, 45% of their mean size (0.05 eV without RPBE)", "signs": "agree"}, "in_rev-vdW-DF2": {"bonded": "I to 5 Co", "bonded_on_the_clean_face": "I to 1 Co and 1 Si", "bonds_to_the_slab_Å": {"I1–Co(l)": [2.6, 2.78, 2.81, 2.83, 2.93]}, "bader_charge_e": -0.23, "work_function_eV": {"the_layer_alone": 5.01, "with_it": 4.8}, "moment_of_the_cell_μB": {"the_layer_alone": 41.32, "with_it": 40.87}, "wavenumbers_cm-1": "33 60 102", "structure_Å": "I1 0.00 0.00 3.81; Co(l) -1.71 0.21 1.43; Co(l) -0.31 1.94 2.11; Co(l) -1.03 -2.05 2.20; Co(l) 0.59 -0.66 1.17; Co(l) 2.08 1.01 2.18"}, "notes_on_the_results": {"doubts": ["I* has a moment, but r²SCAN+rVV10 would make the whole slab a magnet. So that method ran without spin, and its energy includes rev-vdW-DF2's change with spin, of -4.76 eV.", "The layer alone has a moment, but r²SCAN+rVV10 would make the whole slab a magnet. So that method ran without spin, and its energy includes rev-vdW-DF2's change with spin, of -4.89 eV."]}, "run_times": ["a search for a fragment's layers with the learned potential PET-MAD (124 atoms): 4,373 s on 16 vCPUs (AMD EPYC).", "anneals by molecular dynamics, and relaxations with a learned potential, and not DFT (120 atoms): 119 s on one shared H100.", "relaxations with a learned potential, and not DFT, 2 runs (120 to 121 atoms): 2 to 5 s each on one shared H100.", "rev-vdW-DF2 relaxation of a slab in our DFT code, 9 runs (120 to 121 atoms): 285 to 969 s each on 16 vCPUs (AMD EPYC, Intel Xeon).", "rev-vdW-DF2 single point on a slab in our DFT code, with a search for lower electronic states, 4 runs (120 to 121 atoms): 233 to 508 s each on 32 vCPUs (AMD EPYC, Intel Xeon).", "a search for a fragment's poses with the learned potential PET-MAD (121 atoms): 159 s on 16 vCPUs (AMD EPYC).", "r²SCAN+rVV10 single point on a slab in our DFT code, with a search for lower electronic states, 2 runs (120 to 121 atoms): 279 to 280 s each on 16 vCPUs (AMD EPYC).", "rev-vdW-DF2 single point on a slab in our DFT code, with a search for lower electronic states, 3 runs (120 to 121 atoms): 121 to 227 s each on 16 vCPUs (AMD EPYC, Intel Xeon).", "optB88-vdW single point on a slab in our DFT code, with a search for lower electronic states, 2 runs (120 to 121 atoms): 328 to 397 s each on 32 vCPUs (AMD EPYC, Intel Xeon).", "RPBE single point on a slab in our DFT code, with a search for lower electronic states, 2 runs (120 to 121 atoms): 1,042 to 1,202 s each on 32 vCPUs (Intel Xeon).", "rev-vdW-DF2 force constants of an adsorbate by finite differences in our DFT code (121 atoms): 256 s on 16 vCPUs (AMD EPYC)."]}